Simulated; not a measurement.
{"formula": "Sr3Ca4Sn3N2", "space_group": "Cmmm", "property": "Bader charges", "method": {"name": "r²SCAN, with Bader's analysis of the density", "program": "our DFT code", "known_error": "In our tests on over 100 crystals, our DFT code's and VASP's mean charges of an element differed by 0.01 e in the median, and by about 0.3 e at most, in perchlorates, where our DFT code's match a calculation with all the electrons."}, "notes": ["Sites are numbered by element in the order of the structure's list, and are given only where an element's atoms differ by 0.05 e or more.", "A Bader charge is not an oxidation state: in a salt it's usually smaller, and in an alloy it also counts how the atoms share the space.", "Our own script averages the atoms' charges, and gives any maximum of the density on a bond between two like atoms of a non-metal or metalloid to those atoms.", "Electrons between the atoms, as in an electride, count as an atom's unless the density has a maximum there.", "The values leave out spin–orbit coupling."], "structure": {"cell": {"a": 4.87, "b": 25.689, "c": 5.04}, "sites": [["Sr", "2a", 0, 0, 0], ["Sr", "4i", 0, 0.1971, 0], ["Ca", "4i", 0, 0.4037, 0], ["Ca", "4j", 0, 0.0924, 0.5], ["Sn", "2c", 0.5, 0, 0.5], ["Sn", "4j", 0, 0.2902, 0.5], ["N", "4i", 0, 0.1024, 0]], "relaxed_in": "r²SCAN", "starting_structure": "a calculated one from the Open Quantum Materials Database"}, "values": {"mean_charges_e": {"Sr": 1.3, "Ca": 1.37, "Sn": -1.75, "N": -2.06}, "charges_of_unlike_sites_e": {"Sn1": -2.51, "Sn2": -1.37}, "mean_basin_volumes_Å3": {"Sr": 19.9, "Ca": 15.7, "Sn": 50.0, "N": 21.6}}, "ground_state": {"method": "r²SCAN", "program": "our DFT code", "energy_above_hull_meV_per_atom": 20, "magnetic_order": "none"}, "run_times": {"this_property": ["Our DFT code, r²SCAN single point with Bader charges (12 atoms, 280 k-points): 12 s on 16 vCPUs (Intel Xeon)."]}}